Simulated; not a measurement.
{"series": "Sc(Me-amd)Cp2* → ScCp2* + Me-amd* (Me-amd is N,N'-dimethylacetamidinate, C4H9N2) (Cp is cyclopentadienyl, C5H5), on the clean faces of conductors", "what_changes": "the face", "about": "These values are gathered from the members' own records, and the series may have further members that aren't given here. A pair of members is compared in the methods that have both. The methods disagree on it if two put it in opposite orders, each by more than any stated margin, and it's otherwise too close to tell if one is within that margin. Signs are counted likewise. A percentage is null where the mean size is within the margin. Agreement between methods doesn't show that they're right.", "quantities": [{"quantity": "the reaction's energy, in eV", "methods_and_checks": ["Plane-wave PAW DFT. rev-vdW-DF2 made the structures and vibrations, from starts that learned potentials proposed, and r²SCAN+rVV10, optB88-vdW and RPBE are single points on those structures. optB88-vdW is close kin to rev-vdW-DF2, so their agreement shows little, and RPBE has no dispersion, so it binds large fragments too weakly. A star marks what is adsorbed. Each fragment is alone in its cell on a clean face, where a film that grows is crowded and rough. Energies are electronic, with no zero-point energy unless they say so. Against 9 binding energies of H, O and small molecules on Ru, Rh and Ir, derived from measurements, the mean absolute error was 0.33 eV (29% of the mean size) in rev-vdW-DF2, 0.49 (43%) in r²SCAN+rVV10, 0.33 (29%) in optB88-vdW and 0.29 (25%) in RPBE. In rev-vdW-DF2, all of them were too strong. RPBE's error is mostly that of NH₃ and two alkanes, which it binds too weakly or not at all. In rev-vdW-DF2, 7 differences between them of over 0.2 eV (0.61 on average) were 25% off, and 100% had the right sign. So rev-vdW-DF2 missed our pass mark (0.2 eV and 25%, with differences under 50% off and 85% right in sign). Trends between faces are barely tested. No measured case had a halogen, a precursor or a large ligand, or was on Mo or a compound. In all 26 whole reactions that were checked against tabulated enthalpies (of metal halides, carbonyls and RuO₄), all four methods put the way from the gaseous precursor to the film too far uphill, by a mean 1.6 to 1.9 eV a molecule (47% to 57% of the mean size). Their spread doesn't show this error, and how it's shared among the steps is unknown."], "members": [{"member": "Al₃Sc(111)", "note": "Sc(Me-amd)Cp2* is taken as it lands from the gas, with no full bond from its Sc to the slab. A form with one may be much lower, and may be the one in which it lands on another face.", "rev-vdW-DF2": -0.49, "r²SCAN+rVV10": -0.51, "optB88-vdW": -0.44, "RPBE": 0.57}, {"member": "ScSi(010)", "note": "Sc(Me-amd)Cp2* has a ring that lies on the slab, and holds its Sc by only one carbon, so it's well on the way to splitting.", "rev-vdW-DF2": -0.17, "r²SCAN+rVV10": -0.22, "optB88-vdW": -0.09, "RPBE": -0.82}]}, {"quantity": "the barrier, as the rise from the reactants to the highest of them, the top and the products, in eV"}]}